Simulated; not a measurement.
{"formula": "Ca2AlRhO5", "space_group": "Cmc2_1", "property": "large polarons", "method": {"name": "r²SCAN, by Fröhlich's model and Feynman's solution of it, from the band masses, the Born charges and the vibrations at Γ", "program": "dft", "known_error": "In our tests on six simple semiconductors and halides, the electrons' coupling lay within 20% of the value that follows from measurements in five (listed by Devreese, arXiv:cond-mat/0004497) and was half of it in CuCl (whose measured phonon we took from memory), and holes, edges of d or f bands and compounds of Pb, Bi or Po weren't tested."}, "notes": ["Masses are in electron masses, at the polar phonons' energy from each band edge, and α is the Fröhlich coupling. The model leaves out short-range forces, which can trap a carrier whatever its α.", "Here k is in the reciprocal vectors of the cell that is given.", "The remaining notes are on the crystal's structure and ground state.", "In our tests on compounds of Rh, Ir, Pd, Pt or Au with oxygen or a halogen, the gap in r²SCAN was typically 30 to 50% narrower than HSE06's, which may itself be too wide."], "values": {"electron_frohlich_coupling": 2.64, "electron_polaron_binding_meV": 177, "electron_polaron_mass_m_e": 2.8, "hole_frohlich_coupling": 3.37, "hole_polaron_binding_meV": 222, "hole_polaron_mass_m_e": 5.4, "mean_longitudinal_polar_phonon_meV": 63}, "structure": {"cell": {"a": 3.201, "b": 12.64, "c": 10.121}, "sites": [["Ca", "4a", 0, 0.0968, 0], ["Ca", "4a", 0, 0.1476, 0.3717], ["Al", "4a", 0, 0.47, 0.2252], ["Rh", "4a", 0, 0.2164, 0.6502], ["O", "4a", 0, 0.0559, 0.6457], ["O", "4a", 0, 0.2743, 0.0187], ["O", "4a", 0, 0.3163, 0.2735], ["O", "4a", 0, 0.3845, 0.6722], ["O", "4a", 0, 0.4938, 0.8929]], "relaxed_in": "r²SCAN", "starting_structure": "a calculated one from the Alexandria database"}, "ground_state": {"method": "r²SCAN", "program": "dft", "energy_above_hull_meV_per_atom": 33, "magnetic_order": "none"}, "notes_on_the_results": {"notes": ["ε∞ is 4.70 and ε₀ is 13.0, and 1/ε∞ − 1/ε₀, as a mean over directions, is 0.137. The longitudinal polar modes that screen most lie between 29 and 95 meV. One mean stands for them only roughly.", "Electrons, at a point near k = (0.33, 1, 0): the conductivity mass is 1.3, and α uses ⟨√m⟩² = 1.6. Summed over the polar modes, α is 2.64, and with a mean phonon of 65 meV the length √(ħ/2mω) is 6.0 Å. The polaron is bound by 177 meV, and its mass is 2.8. With the band's anisotropy, the coupling is taken to add to the polaron's mass as α = 3.40 would in a round band. By direction and band, the masses run from about 0.70 to 7.9 or more, so one mass stands for them only roughly. At 0.50 Å⁻¹ from this edge the band is still within 0.03 eV of it, where even the heaviest fitted mass would put it 0.12 eV away. So the band is flatter along that way than the model takes it to be, or has another valley there, and these carriers' values are rough. Another valley at Γ, 0.12 eV further from the gap, is left out.", "Holes, at Γ: the conductivity mass is 2.6, and α uses ⟨√m⟩² = 2.6. Summed over the polar modes, α is 3.37, and with a mean phonon of 63 meV the length √(ħ/2mω) is 4.8 Å. The polaron is bound by 222 meV, and its mass is 5.4. So heavy a carrier, with so short a length, may really be a small polaron, which this model doesn't describe. Another valley at a point near k = (0.3, 0, 0), 0.08 eV further from the gap, is left out."]}, "run_times": {"this_property": ["r²SCAN DFPT Γ-point phonons, permittivity and Born charges with their ground state (18 atoms, 96 k-points, further k-points of its own for the field's response): 38 s on 16 vCPUs (AMD EPYC).", "r²SCAN single point with band energies, 2 runs (18 atoms, 81 k-points): 10 s (bands at 99 k-points) and 10 s (bands at 56 k-points) on 16 vCPUs (AMD EPYC).", "r²SCAN single point with band energies, 6 runs (18 atoms, 81 k-points): from 7 s (bands at 1 k-point) to 23 s (bands at 7 k-points) on 4 vCPUs, summing to 1.8 min.", "Together these used 22 vCPU-minutes."]}}